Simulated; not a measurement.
{"material": "amorphous SiO₂/largely crystalline HfO₂ with an oxide layer of 75% V and 25% Sn", "family": "dipole layers between amorphous silica and largely crystalline hafnia", "design": {"dopant": "Sn", "codopant": "V", "share": 75}, "added_cations_1e14_per_cm2": {"Sn": 1.81, "V": 5.44}, "method": "Learned potentials made this structure. NEP89 quenched the two films, and PET-MAD relaxed them, and then, with every mass set to 25 u, melted the middle of the stack at 5000 K, held it at 3200 K for 4.5 ps, cooled it to 1400 K in 9 ps and then to 100 K, and relaxed it. r²SCAN at 500 eV (PAW, Γ point, dipole correction) then relaxed it for up to 12 steps, towards 0.12 eV/Å. Atoms tagged 0 stayed where the potentials put them, and those tagged 2 moved as one body. The undoped stacks' and crystalline oxides' values were calculated beforehand in the DFT code, with the same PAW files. A threshold shift is the vacuum step of a blank, which is the same stack with a layer of HfO₂, less this stack's.", "check_against_measurements": "This method missed its check: for six elements, differences between mean shifts were 0.32 V off, where 0.25 was allowed and predicting no change gives 0.44. That supports a large change's direction, and not its size. The other quantities are unchecked. No measured shift was compared for Sn. No measured shift was compared for V.", "limits": "There is no silicon channel, gate metal or fixed charge, and the layer was put at the interface by hand. The potentials have no explicit long-range electrostatics. PET-MAD's energies favour large dipoles more than r²SCAN's do, so it probably exaggerates differences between layers. The slab's free faces can set its gap. The melt's height is fixed by an assumed volume for each oxide, which the added thickness mostly repeats.", "note": "This is one small glass. Its step scatters from glass to glass by 0.6 to 1.2 V, depending on the layer, so only the mean of many is a prediction. A state's shares are as the DFT code divides it among the atoms, and another division would give other shares.", "zero_of_the_shifts": "The blank only adds HfO₂ to HfO₂, which should shift nothing, yet its vacuum step lies 0.26 ± 0.05 V from that of the stack with no layer, for an unknown cause. So the zero of these shifts is unsure by about that much, and those from the blank were mostly more negative than the measured ones. This layer's mean shift is negative from the blank and positive from the stack with no layer, so the calculation doesn't show which way it moves a threshold.", "threshold_shift_of_all_cells_V": {"mean": -0.144, "standard_error": 0.078, "cells": 119, "mean_from_the_stack_with_no_layer": 0.134}, "r2SCAN": {"vacuum_step_hafnia_less_silica_eV": -1.024, "slab_gap_eV": 0.831, "highest_filled_state_shares": {"O": 0.93, "Si": 0.0, "Hf": 0.06, "Sn": 0.0, "V": 0.01}, "lowest_empty_state_shares": {"O": 0.24, "Si": 0.0, "Hf": 0.02, "Sn": 0.01, "V": 0.74}, "threshold_shift_V": 0.058, "largest_force_left_eV_per_angstrom": 0.093, "dopants": {"Sn": {"effective_coordination_number": 5.43, "oxygen_bond_angstrom": 2.033, "share_of_its_oxygens_on_Si": 0.36, "share_of_its_oxygens_on_Hf": 0.36}, "V": {"effective_coordination_number": 3.75, "oxygen_bond_angstrom": 1.728, "share_of_its_oxygens_on_Si": 0.33, "share_of_its_oxygens_on_Hf": 0.5}}, "Si_O_Si_bridges": 41, "oxygens_on_one_Si": 14, "O_O_bonds": 0}, "HSE06_on_that_structure": {"vacuum_step_hafnia_less_silica_eV": -1.047, "slab_gap_eV": 1.858}, "structure_from_the_learned_potentials": {"cell_angstrom": [10.5, 10.5, 30.0], "elements": "O Si Si Si O O O Si O O O O O O O Si O O Si Si O O Si O O Si O O Si O Si O Si O Si O O O Si O O O O O Si Si O O O Si O O O O Si O O Si O O O O O Si O Si O Si Si Si O O O O Hf O O O Hf Hf O Hf O Hf Hf O O Hf O O O O Hf O O O O Hf Hf O O O Hf O O Hf O O O O Hf O Hf Hf O O Hf Hf Hf O O O O O O O O O Hf O O Hf Hf Hf Hf O O O O Hf O O O O Sn O V O V O V V O O O O O O O O O V O O V O O O O Sn O", "tags": "000101011001010100111011011100010111100000010000100101010111101011000101121212111112222212121112122222221121222112121211212212111121221211222111111111111111111111111111111", "positions_angstrom": [[7.743, 0.365, 5.72], [9.655, 6.299, 8.338], [7.18, 1.645, 6.595], [9.438, 7.53, 10.991], [1.966, 5.513, 5.922], [2.782, 4.03, 9.939], [10.245, 7.582, 7.553], [1.79, 8.923, 10.342], [1.674, 10.41, 11.0], [6.762, 8.245, 5.525], [7.498, 1.3, 8.173], [9.636, 0.778, 10.403], [8.402, 5.485, 7.688], [7.134, 0.032, 10.327], [0.429, 5.288, 8.26], [7.683, 2.969, 13.203], [3.124, 0.401, 6.946], [3.268, 7.054, 7.684], [1.634, 9.221, 14.179], [2.832, 4.505, 11.53], [5.294, 7.966, 12.075], [9.973, 4.476, 5.968], [4.273, 7.099, 11.212], [5.67, 10.274, 13.782], [5.882, 6.712, 7.513], [0.682, 6.355, 13.054], [8.23, 10.473, 12.629], [0.288, 8.331, 10.492], [1.796, 0.036, 7.816], [5.55, 1.588, 6.395], [4.544, 6.226, 8.271], [1.185, 0.163, 13.562], [3.195, 3.532, 8.362], [9.173, 6.48, 9.818], [9.275, 4.962, 14.721], [8.04, 8.239, 11.189], [7.977, 5.801, 15.164], [1.057, 1.199, 8.71], [6.973, 10.341, 8.722], [4.412, 6.795, 5.386], [4.245, 4.676, 7.888], [9.366, 8.758, 5.534], [4.045, 2.17, 8.471], [3.969, 5.633, 11.854], [7.913, 9.271, 6.114], [8.308, 4.665, 6.291], [7.144, 5.593, 5.487], [2.264, 9.379, 8.862], [8.819, 4.12, 13.418], [2.872, 6.86, 6.106], [5.365, 10.351, 8.364], [4.838, 6.682, 9.764], [7.734, 9.245, 7.763], [2.883, 7.95, 11.0], [6.051, 6.814, 5.901], [1.012, 2.23, 11.452], [7.751, 3.126, 6.265], [8.276, 0.812, 11.274], [1.083, 9.138, 15.742], [7.957, 2.05, 14.502], [1.321, 7.814, 13.446], [1.903, 3.441, 7.35], [9.804, 6.707, 12.322], [0.908, 4.65, 6.828], [1.511, 5.307, 12.128], [4.28, 10.479, 14.539], [0.64, 10.018, 6.845], [0.274, 8.526, 6.354], [4.538, 0.976, 7.513], [0.726, 1.069, 10.333], [1.712, 7.989, 5.716], [7.894, 2.334, 11.72], [0.594, 8.779, 18.578], [2.105, 5.606, 22.793], [2.04, 7.025, 19.07], [10.078, 2.111, 22.586], [5.399, 2.255, 15.366], [2.106, 9.107, 22.796], [7.416, 5.361, 17.003], [4.734, 5.765, 20.538], [2.821, 6.48, 16.928], [9.854, 5.604, 20.478], [0.833, 7.268, 20.75], [3.571, 9.106, 24.193], [6.236, 0.363, 23.091], [7.351, 2.114, 22.794], [4.823, 5.612, 22.609], [6.236, 7.36, 23.092], [7.702, 8.258, 14.218], [4.866, 0.36, 24.566], [8.496, 4.234, 20.839], [7.681, 3.863, 24.61], [7.55, 0.32, 19.196], [4.109, 2.854, 18.02], [0.555, 3.898, 20.977], [7.348, 9.112, 22.796], [7.51, 2.282, 19.814], [3.571, 2.105, 24.193], [8.828, 2.111, 24.174], [10.12, 7.361, 24.541], [7.68, 0.364, 24.609], [10.076, 5.61, 22.586], [3.57, 5.606, 24.191], [4.823, 9.111, 22.61], [1.041, 2.737, 14.063], [10.1, 9.237, 20.494], [2.423, 7.355, 24.61], [4.223, 0.165, 16.242], [2.423, 3.856, 24.609], [4.866, 7.357, 24.566], [0.991, 0.356, 23.074], [3.885, 0.259, 19.25], [7.306, 1.638, 16.286], [0.991, 3.856, 23.071], [8.768, 7.315, 20.811], [2.423, 0.355, 24.614], [4.652, 7.445, 17.142], [8.828, 5.61, 24.174], [6.037, 3.287, 19.138], [10.152, 3.015, 18.658], [10.121, 3.858, 24.542], [5.902, 1.19, 18.049], [10.118, 0.36, 24.542], [4.866, 3.859, 24.568], [3.001, 8.627, 17.909], [4.824, 2.113, 22.61], [6.166, 10.463, 20.766], [6.186, 5.474, 19.086], [4.69, 9.178, 20.466], [5.384, 3.886, 20.898], [2.106, 2.104, 22.796], [7.414, 7.364, 19.365], [0.99, 7.357, 23.072], [8.827, 9.11, 24.174], [9.487, 2.549, 20.643], [7.35, 5.611, 22.794], [3.373, 5.353, 19.084], [5.21, 8.214, 15.45], [7.681, 7.36, 24.608], [6.236, 3.862, 23.092], [10.076, 9.11, 22.586], [3.44, 7.504, 20.449], [1.649, 3.664, 16.952], [8.63, 5.905, 18.538], [6.848, 9.06, 12.541], [0.627, 5.541, 18.642], [0.198, 4.158, 17.612], [6.089, 3.484, 13.245], [4.132, 1.042, 17.797], [8.426, 9.041, 19.007], [1.793, 1.827, 13.041], [1.59, 9.535, 17.375], [0.208, 5.658, 14.452], [3.24, 9.288, 14.249], [5.278, 5.552, 16.73], [3.55, 1.365, 13.946], [7.053, 10.079, 16.207], [5.995, 7.406, 20.96], [9.001, 0.482, 20.57], [3.201, 3.198, 12.485], [0.961, 0.042, 20.973], [4.603, 3.001, 14.112], [5.52, 8.439, 18.749], [7.062, 7.452, 17.079], [6.903, 8.53, 15.655], [6.986, 3.45, 17.277], [3.741, 4.152, 14.992], [8.574, 1.081, 17.619], [9.48, 4.265, 16.262], [3.472, 4.583, 17.01], [1.94, 0.623, 17.555]]}, "structure_after_r2SCAN": {"cell_angstrom": [10.5, 10.5, 30.0], "elements": "O Si Si Si O O O Si O O O O O O O Si O O Si Si O O Si O O Si O O Si O Si O Si O Si O O O Si O O O O O Si Si O O O Si O O O O Si O O Si O O O O O Si O Si O Si Si Si O O O O Hf O O O Hf Hf O Hf O Hf Hf O O Hf O O O O Hf O O O O Hf Hf O O O Hf O O Hf O O O O Hf O Hf Hf O O Hf Hf Hf O O O O O O O O O Hf O O Hf Hf Hf Hf O O O O Hf O O O O Sn O V O V O V V O O O O O O O O O V O O V O O O O Sn O", "tags": "000101011001010100111011011100010111100000010000100101010111101011000101121212111112222212121112122222221121222112121211212212111121221211222111111111111111111111111111111", "positions_angstrom": [[7.743, 0.365, 5.72], [9.655, 6.299, 8.338], [7.18, 1.645, 6.595], [9.445, 7.494, 10.973], [1.966, 5.513, 5.922], [2.774, 3.981, 9.931], [10.245, 7.582, 7.553], [1.784, 8.904, 10.333], [1.685, 10.399, 10.992], [6.762, 8.245, 5.525], [7.498, 1.3, 8.173], [9.632, 0.704, 10.381], [8.402, 5.485, 7.688], [7.115, 0.016, 10.331], [0.429, 5.288, 8.26], [7.652, 2.834, 13.247], [3.124, 0.401, 6.946], [3.268, 7.054, 7.684], [1.74, 9.032, 14.111], [2.824, 4.405, 11.524], [5.25, 7.938, 12.032], [9.973, 4.476, 5.968], [4.23, 7.038, 11.208], [5.781, 10.154, 13.787], [5.882, 6.712, 7.513], [0.683, 6.233, 12.993], [8.286, 10.332, 12.609], [0.279, 8.328, 10.49], [1.796, 0.036, 7.816], [5.55, 1.588, 6.395], [4.544, 6.226, 8.271], [1.249, -0.024, 13.55], [3.195, 3.532, 8.362], [9.226, 6.4, 9.837], [9.331, 4.851, 14.734], [8.036, 8.203, 11.058], [8.164, 5.822, 15.331], [1.057, 1.199, 8.71], [6.973, 10.341, 8.722], [4.412, 6.795, 5.386], [4.245, 4.676, 7.888], [9.366, 8.758, 5.534], [4.045, 2.17, 8.471], [3.915, 5.578, 11.867], [7.913, 9.271, 6.114], [8.308, 4.665, 6.291], [7.144, 5.593, 5.487], [2.264, 9.379, 8.862], [8.705, 4.054, 13.489], [2.872, 6.86, 6.106], [5.365, 10.351, 8.364], [4.823, 6.62, 9.776], [7.734, 9.245, 7.763], [2.857, 7.902, 10.968], [6.051, 6.814, 5.901], [0.949, 2.176, 11.474], [7.751, 3.126, 6.265], [8.294, 0.725, 11.283], [1.229, 8.863, 15.684], [7.931, 1.853, 14.496], [1.395, 7.648, 13.369], [1.903, 3.441, 7.35], [9.805, 6.673, 12.31], [0.908, 4.65, 6.828], [1.461, 5.162, 12.066], [4.339, 10.284, 14.459], [0.64, 10.018, 6.845], [0.274, 8.526, 6.354], [4.538, 0.976, 7.513], [0.71, 1.04, 10.322], [1.712, 7.989, 5.716], [7.921, 2.231, 11.763], [0.801, 8.262, 18.489], [2.2, 5.008, 22.694], [2.129, 6.516, 18.954], [10.173, 1.513, 22.487], [5.392, 2.022, 15.321], [2.201, 8.509, 22.697], [7.473, 4.83, 17.03], [4.81, 5.157, 20.444], [2.958, 6.063, 16.993], [9.927, 5.019, 20.399], [0.938, 6.674, 20.655], [3.666, 8.507, 24.094], [6.331, -0.236, 22.992], [7.446, 1.516, 22.695], [4.918, 5.014, 22.51], [6.331, 6.762, 22.993], [7.661, 7.719, 13.825], [4.961, -0.239, 24.467], [8.59, 3.62, 20.749], [7.777, 3.264, 24.511], [7.637, -0.284, 19.061], [4.177, 2.343, 17.985], [0.65, 3.306, 20.849], [7.443, 8.514, 22.698], [7.635, 1.659, 19.699], [3.666, 1.507, 24.094], [8.923, 1.513, 24.075], [10.216, 6.763, 24.442], [7.775, -0.235, 24.51], [10.172, 5.012, 22.487], [3.665, 5.008, 24.092], [4.918, 8.513, 22.511], [1.102, 2.543, 14.066], [10.217, 8.65, 20.394], [2.518, 6.757, 24.511], [4.334, -0.144, 16.127], [2.518, 3.258, 24.51], [4.962, 6.759, 24.468], [1.087, -0.242, 22.975], [3.987, -0.16, 19.287], [7.239, 1.001, 16.119], [1.086, 3.258, 22.972], [8.862, 6.747, 20.76], [2.518, -0.243, 24.515], [4.858, 7.04, 17.069], [8.923, 5.012, 24.075], [6.174, 2.68, 19.048], [10.205, 2.485, 18.487], [10.217, 3.259, 24.443], [5.962, 0.606, 17.938], [10.214, -0.238, 24.443], [4.962, 3.261, 24.469], [3.206, 8.299, 17.695], [4.919, 1.514, 22.512], [6.298, 9.906, 20.705], [6.25, 4.901, 18.996], [4.778, 8.689, 20.41], [5.509, 3.298, 20.793], [2.201, 1.506, 22.697], [7.493, 6.837, 19.334], [1.086, 6.759, 22.973], [8.922, 8.512, 24.075], [9.608, 1.954, 20.528], [7.445, 5.013, 22.696], [3.36, 4.715, 19.083], [5.431, 7.657, 15.308], [7.776, 6.762, 24.509], [6.331, 3.263, 22.993], [10.172, 8.512, 22.487], [3.581, 6.992, 20.201], [1.73, 3.219, 16.84], [8.686, 5.332, 18.537], [6.861, 8.955, 12.466], [0.687, 5.011, 18.525], [0.257, 3.671, 17.492], [6.067, 3.345, 13.253], [4.139, 0.58, 17.793], [8.576, 8.45, 18.911], [1.813, 1.665, 12.993], [1.766, 9.137, 17.319], [0.245, 5.523, 14.4], [3.352, 9.063, 14.124], [5.334, 5.058, 16.684], [3.598, 1.153, 13.834], [7.367, 9.329, 15.897], [6.049, 6.82, 20.867], [9.141, -0.107, 20.393], [3.196, 3.07, 12.437], [1.086, -0.552, 20.873], [4.592, 2.789, 14.093], [5.676, 8.091, 18.701], [7.012, 6.883, 17.146], [7.167, 7.747, 15.432], [7.078, 2.886, 17.189], [3.674, 3.888, 14.975], [8.542, 0.495, 17.419], [9.513, 3.987, 16.166], [3.546, 4.138, 17.032], [2.142, 0.244, 17.553]]}, "run_times": ["melt and quench of 2 cells with the learned potential PET-MAD, 64 runs (171 atoms): 2,137 to 6,844 s each on 4 vCPUs (AMD EPYC, Intel Xeon).", "r²SCAN relaxation, 128 runs (171 atoms): 112 to 1,856 s each on 16 vCPUs (AMD EPYC, Intel Xeon).", "HSE06 single point, 4 runs (171 atoms): 634 to 1,281 s each on 16 vCPUs (AMD EPYC, Intel Xeon)."]}